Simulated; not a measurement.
{"formula": "LiCa2SiN3", "space_group": "P2_1/c", "property": "Bader charges", "method": {"name": "r²SCAN, with Bader's analysis of the density", "program": "our DFT code", "known_error": "In our tests on over 100 crystals, our DFT code's and VASP's mean charges of an element differed by 0.01 e in the median, and by about 0.3 e at most, in perchlorates, where our DFT code's match a calculation with all the electrons."}, "notes": ["Sites are numbered by element in the order of the structure's list, and are given only where an element's atoms differ by 0.05 e or more.", "A Bader charge is not an oxidation state: in a salt it's usually smaller, and in an alloy it also counts how the atoms share the space.", "Our own script averages the atoms' charges, and gives any maximum of the density on a bond between two like atoms of a non-metal or metalloid to those atoms.", "The remaining notes are on the crystal's structure and ground state.", "The gap in r²SCAN is typically 20 to 30% too narrow, by our tests."], "values": {"mean_charges_e": {"Li": 0.87, "Ca": 1.45, "Si": 3.07, "N": -2.28}, "charges_of_unlike_sites_e": {"N1": -2.25, "N2": -2.26, "N3": -2.33}, "mean_basin_volumes_Å3": {"Li": 3.3, "Ca": 12.7, "Si": 3.6, "N": 18.7}}, "structure": {"cell": {"a": 6.214, "b": 5.935, "c": 9.608, "beta": 95.21}, "sites": [["Li", "4e", 0.1698, 0.1365, 0.0861], ["Ca", "4e", 0.0863, 0.6913, 0.169], ["Ca", "4e", 0.4457, 0.1313, 0.8413], ["Si", "4e", 0.3469, 0.5989, 0.9246], ["N", "4e", 0.2362, 0.0254, 0.275], ["N", "4e", 0.2382, 0.6374, 0.4512], ["N", "4e", 0.3562, 0.069, 0.5797]], "relaxed_in": "r²SCAN", "starting_structure": "a calculated one from the Materials Cloud three-dimensional crystals database, as copied in the data set Massive Atomic Diversity"}, "ground_state": {"method": "r²SCAN", "program": "our DFT code", "energy_above_hull_meV_per_atom": 49, "magnetic_order": "none"}, "run_times": {"this_property": ["Our DFT code, r²SCAN single point with Bader charges (28 atoms, 120 k-points): 28 s on 16 vCPUs (AMD EPYC)."]}}